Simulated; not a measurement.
{"formula": "Cs2LiCuH4", "space_group": "Fddd", "property": "spin–orbit splittings at the band edges", "method": {"name": "r²SCAN with spin–orbit coupling", "program": "dft", "known_error": "In our tests on 11 semiconductors with no atom heavier than tellurium, r²SCAN's split-off energies were typically 5% under the measured ones (in Carrier and Wei, arXiv:cond-mat/0403409), while its gaps are usually too narrow, and its spin splittings have had only one test against measurement (Sakano et al., arXiv:1205.3005)."}, "notes": ["The bands, and so the gap, were made self-consistent with spin–orbit coupling, with no atom moved.", "The crystal has an inversion, which with time reversal keeps every level twofold, so no band's spins are split.", "Coordinates of k are in the reciprocal axes of the conventional cell.", "The remaining notes are on the crystal's structure and ground state.", "The gap in r²SCAN is typically 20 to 30% too narrow, by our tests."], "values": {"r²SCAN_gap_without_the_coupling_eV": 2.33, "r²SCAN_gap_with_the_coupling_eV": 2.32, "valence_top_at": "near k = (0.5, 0, 0)", "conduction_bottom_at": "near k = (0.48, 0, 0.02)", "valence_spin_splitting_meV": 0, "valence_spin_splitting_coefficient_α_eV_Å": 0, "conduction_spin_splitting_meV": 0, "conduction_spin_splitting_coefficient_α_eV_Å": 0}, "structure": {"origin_choice": 2, "cell": {"a": 4.782, "b": 12.098, "c": 21.98}, "sites": [["Cs", "16g", 0.125, 0.125, 0.298], ["Li", "8a", 0.125, 0.125, 0.125], ["Cu", "8b", 0.125, 0.125, 0.625], ["H", "32h", 0.0912, 0.2965, 0.8348]], "relaxed_in": "r²SCAN", "starting_structure": "a guess, made by putting other elements into another crystal's structure, and relaxing or resizing it with learned potentials"}, "ground_state": {"method": "r²SCAN", "program": "dft", "energy_above_hull_meV_per_atom": 0, "magnetic_order": "none"}, "notes_on_the_results": {"notes": ["Without the coupling, neither edge is a threefold level that lies clear of the other bands, so no split-off energy is given."]}, "run_times": {"this_property": ["r²SCAN+SOC single point with band energies (16 atoms, 40 k-points, with a search for the band edges over many further k-points): 14 s on 16 vCPUs (AMD EPYC)."]}}